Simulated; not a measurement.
{"formula": "ZnS", "space_group": "F-43m", "property": "the optical frequencies, with the atoms that move in each", "method": {"name": "lattice dynamics at Γ, starting from the crystal as relaxed in BEEF-vdW", "program": "VASP 6.6.1", "run_in": "BEEF-vdW", "as_run": ["VASP calculated the vibrations at Γ from displacements in BEEF-vdW, for the relaxed crystal."], "in_general": "The harmonic frequencies at the zone centre of the primitive cell are calculated in the ground state's own method and magnetic order, for a metal or an insulator. They leave out the longitudinal shift, anharmonicity and the rest of the zone, so they can't show that a crystal is stable. Against 15 or more crystals' measurements, r²SCAN's and HSE06's highest frequency was typically 2 or 3% off, more if soft. Our DFT code gives the force constants, or VASP the forces on displaced atoms, from which our own scripts take them. The scripts impose the crystal's symmetry and the acoustic sum rule, and find the modes."}, "notes": ["VASP calculated the vibrations at Γ from displacements in BEEF-vdW, for the relaxed crystal."], "values": {"lowest_optical_vibration_at_Γ_in_cm⁻¹": 252, "highest_vibration_at_Γ_without_the_longitudinal_shift_in_cm⁻¹": 252}, "structure": {"cell": {"a": 5.472}, "sites": [["Zn", "4a", 0, 0, 0], ["S", "4c", 0.25, 0.25, 0.25]], "relaxed_in": "BEEF-vdW", "starting_structure": "a measured one from the Crystallography Open Database"}, "notes_on_the_results": {"notes": ["Optical vibrations at Γ in cm⁻¹: 252 (×3). Its kinetic energy is 67% S and 33% Zn. In a polar crystal these are the transverse frequencies.", "Each element's frequency in cm⁻¹, if one of its atoms moved in every primitive cell, all in step, with the other atoms held, as a root mean square over sites and directions: Zn 145 and S 207. That leaves out the forces between an atom and its own copies, the nearest 3.9 Å away, so an atom that moved alone could be far faster. The root mean square of all the frequencies at Γ, with the three acoustic ones as zero, is 179 cm⁻¹."]}, "run_times": {"this_calculation": ["VASP, BEEF-vdW forces in one displaced cell for Γ phonons, 4 runs (2 atoms, 7×7×7 k-mesh): 14 to 35 s each on 16 vCPUs (AMD EPYC), summing to 98 s."]}}